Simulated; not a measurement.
{"formula": "RbOsCl6", "space_group": "R-3m", "property": "refractive index and optical absorption", "method": {"name": "r²SCAN+rVV10 by independent particles, moved to HSE06's gap, without excitons, local fields, phonons or spin–orbit coupling", "program": "dft", "known_error": "We have no test on magnets, and in our tests on 54 other crystals with direct gaps over 1.2 eV, it missed the refractive index measured below the gap by 3% on average."}, "notes": ["In a magnet one shift for all transitions is crude, and those within an ion's own shell, which colour many such crystals, are missing. If p, d or f levels of Os form a band edge, spin–orbit coupling mixes them, which can brighten a weak or forbidden transition, though not one that parity forbids.", "Spin–orbit coupling, which is left out, may change the gap and this spectrum.", "The onsets share the error of HSE06's gap. In our one test on a magnet of a 4d or 5d metal HSE06's gap was about 2 eV wider than the measured one, and in 44 magnetic insulators of 3d metals it missed by 0.7 eV on average.", "The remaining notes are on the crystal's structure and ground state.", "Without a U, the gap in r²SCAN+rVV10 of a compound with moments on an open d shell can be several times too narrow.", "With spin–orbit coupling a gap in r²SCAN+rVV10 is usually too narrow, so it needn't be nearer the real one than the gap without.", "The magnetic orders were compared without spin–orbit coupling, which is strong on Os, and can change which is lowest.", "r²SCAN+rVV10 can choose the wrong magnetic order, or give one to a crystal that really has none."], "caution": "The crystal's structure or ground state is in some doubt; see the notes after the results.", "values": {"refractive_index_at_long_wavelengths": 2.14, "electronic_permittivity": 4.58, "refractive_index_at_589_nm": 2.55, "refractive_index_at_589_nm_by_polarisation": {"across c": 2.6, "along c": 2.45}, "birefringence_at_long_wavelengths": 0.025, "birefringence_at_589_nm": 0.151, "abbe_number": null, "onset_of_direct_absorption_at_1_per_μm_eV": 2.24, "onset_above_band_gap_eV": 0.05, "onset_of_direct_absorption_at_10_per_μm_eV": 2.34, "direct_absorption_at_589_nm_per_μm": 0, "efficiency_of_an_ideal_solar_cell_0.5_μm_thick_by_direct_absorption_percent": 17.2}, "structure": {"cell": {"a": 9.405, "c": 8.381}, "sites": [["Rb", "3a", 0, 0, 0], ["Os", "3b", 0, 0, 0.5], ["Cl", "18h", 0.1152, 0.8848, 0.6598]], "relaxed_in": "r²SCAN+rVV10", "starting_structure": "a calculated one, made by putting other elements into a structure from the Materials Project or the Crystallography Open Database and relaxing it with the learned potential PET-OMat"}, "ground_state": {"method": "r²SCAN+rVV10", "program": "dft", "energy_above_hull_meV_per_atom": 24, "magnetic_order": "antiferromagnetic"}, "notes_on_the_results": {"notes": ["Every transition is moved up by 0.93 eV, which makes the least direct gap 2.24 eV, as in HSE06. The band gap in HSE06 is 2.19 eV, and without phonons nothing is absorbed between the two.", "The transition across r²SCAN+rVV10's least direct gap is forbidden or nearly so: its Kane energy 2|p|²/m is under 0.01 eV. The first transition at that point whose mean Kane energy is 1 eV or more lies 3.04 eV higher. But absorption is strong just above that gap, so the transition across the least direct gap doesn't describe the edge.", "The polarisations' onsets lie close together: their spread, from where one reaches 1 per μm to where all do, is 0.06 eV.", "Up to 9 eV, the mean ε₂, smoothed by 0.1 eV, has peaks of 4.1 at 2.5 eV, 5.9 at 3.5 eV, 3.4 at 5.7 eV and 3.7 at 7.4 eV.", "The mean index doesn't rise from 656 nm to 486, where it is 2.39 and 1.90, so it has no Abbe number.", "Sunlight (AM1.5G) offers 10.8 mA/cm² above the band gap of 2.19 eV, of which a film 500 nm thick on a mirror, with no reflection at its front, absorbs 9.9. With only the radiative loss of a perfect absorber with that gap, a film's efficiency would be 17.2%.", "The remaining notes are on the crystal's structure and ground state.", "The crystal lies 24 meV per atom above another structure of this formula, one built by analogy with a form of CsOsCl₆, in space group C2/c."]}, "run_times": {"this_property": ["HSE06 single point with band energies (16 atoms, 3×3×3 k-mesh, bands at 5 k-points, spin-polarised): 1.8 min on 16 vCPUs (Intel Xeon).", "r²SCAN+rVV10 single point with independent-particle optics (16 atoms, 108 k-points, 154 bands, k·p interpolation between the k-points, spin-polarised): 34 s on 16 vCPUs (Intel Xeon).", "r²SCAN+rVV10 single point with independent-particle optics (16 atoms, 108 k-points, 1 k-point for the optics, 35 empty bands, spin-polarised): 27 s on 16 vCPUs (Intel Xeon).", "Together these used 45 vCPU-minutes."]}}